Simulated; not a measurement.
{"formula": "Zr5Co19P12", "space_group": "P-62m", "property": "magnetic ground state among collinear orders", "method": {"name": "r²SCAN", "program": "dft", "known_error": "On metals of V to Ni other than oxides and halides in our tests, it told rightly whether a magnet has a net moment or is an antiferromagnet in 82 of 96, made strong magnets' net moments 14% too large on average, and gave moments to 13 of 22 that have no magnetic order. Its competing phases and elements may have used any of our builds. Put on one zero, their energies agreed within 0.13 meV per atom in nine of ten, but about one magnetic run in fifty ended in another state."}, "notes": ["The moments are spins alone, and a site's is that within a sphere whose radius is about 0.4 of its atom's shortest bond.", "A label such as Zr1 counts that element's sites, in the structure's order.", "The polarisation is averaged over about 0.1 eV.", "Moments that are too large can reverse the polarisation's sign, as they do in iron.", "In our tests r²SCAN made most magnetic metals' net moments too large, a few by over half. A weak moment can be several times too large, and even a large one may not be real."], "caution": "Some of these results are doubtful; see the notes after them.", "values": {"magnetic_order": "ferromagnetic", "kind_of_order_is_decided_in_this_method": true, "net_moment_μB_per_formula_unit": 12.11, "magnetisation_T": 0.33, "site_moments_μB": {"Zr1": 0.05, "Zr2": 0.03, "Co2": 1.52, "Co3": 0.56, "Co4": 0.49, "Co5": 0.65}, "spin_polarisation_at_fermi_level_percent": 46, "list_of_orders": [{"order": "parallel spins", "energy_meV_per_magnetic_atom": 0}, {"order": "spins opposed in 1/3 of the Co3–Co4 pairs at 2.56 Å, 1/3 of the Co4–Co5 pairs at 2.57 Å and none of the Co2–Co2 pairs at 3.61 Å", "energy_meV_per_magnetic_atom": 17.7}, {"order": "spins opposed in none of the Co3–Co4 pairs at 2.56 Å, 1/3 of the Co4–Co5 pairs at 2.57 Å and none of the Co2–Co2 pairs at 3.61 Å", "energy_meV_per_magnetic_atom": 30}]}, "structure": {"cell": {"a": 11.716, "c": 3.605}, "sites": [["Zr", "2c", "1/3", "2/3", 0], ["Zr", "3g", 0.1845, 0, 0.5], ["Co", "1a", 0, 0, 0], ["Co", "3f", 0.5521, 0, 0], ["Co", "3g", 0.7157, 0, 0.5], ["Co", "6j", 0.1792, 0.8013, 0], ["Co", "6k", 0.1256, 0.4842, 0.5], ["P", "3f", 0.3627, 0, 0], ["P", "3f", 0.8222, 0, 0], ["P", "6k", 0.1677, 0.6858, 0.5]], "relaxed_in": "r²SCAN", "starting_structure": "a calculated one from the Materials Project"}, "ground_state": {"method": "r²SCAN", "program": "dft", "energy_above_hull_meV_per_atom": 0}, "notes_on_the_results": {"notes": ["By their coarse meshes of k-points, the list's energies can be several meV off.", "This is the lowest state found from 16 collinear starts. The list's distances and energies, per magnetic atom, are from rougher runs with fewer k-points, on the structure relaxed from parallel spins. With the two compared states relaxed and with the full k-points, the best other state lies 15.9 meV per magnetic atom higher. The list leaves out further states, from +62 up. The atoms that count as magnetic here are 63% of the Co.", "It isn't a half-metal: the minority spin has a gap of 0.13 eV, but the Fermi level lies 0.17 eV below it."]}}